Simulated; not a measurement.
{"formula": "Y5SiSe5", "space_group": "C2/m", "property": "Bader charges", "method": {"name": "r²SCAN+rVV10, with Bader's analysis of the density", "program": "our DFT code", "known_error": "In our tests on over 100 crystals, our DFT code's and VASP's mean charges of an element differed by 0.01 e in the median, and by about 0.3 e at most, in perchlorates, where our DFT code's match a calculation with all the electrons."}, "notes": ["Sites are numbered by element in the order of the structure's list, and are given only where an element's atoms differ by 0.05 e or more.", "A Bader charge is not an oxidation state: in a salt it's usually smaller, and in an alloy it also counts how the atoms share the space.", "Our own script averages the atoms' charges, and gives any maximum of the density on a bond between two like atoms of a non-metal or metalloid to those atoms.", "Electrons between the atoms, as in an electride, count as an atom's unless the density has a maximum there."], "values": {"mean_charges_e": {"Y": 1.83, "Si": -2.13, "Se": -1.4}, "charges_of_unlike_sites_e": {"Y1": 1.78, "Y2": 1.84, "Y3": 1.84, "Se1": -1.35, "Se2": -1.42, "Se3": -1.42}, "mean_basin_volumes_Å3": {"Y": 15.6, "Si": 34.1, "Se": 34.7}}, "structure": {"cell": {"a": 12.918, "b": 5.738, "c": 8.125, "beta": 108.43}, "sites": [["Y", "2a", 0, 0, 0], ["Y", "4i", 0.338, 0, 0.6701], ["Y", "4i", 0.3412, 0, 0.1703], ["Si", "2b", 0, 0.5, 0], ["Se", "2d", 0, 0.5, 0.5], ["Se", "4i", 0.1706, 0, 0.3345], ["Se", "4i", 0.1697, 0, 0.8357]], "relaxed_in": "r²SCAN+rVV10", "starting_structure": "a calculated one from the Alexandria database"}, "ground_state": {"method": "r²SCAN+rVV10", "program": "our DFT code", "energy_above_hull_meV_per_atom": 0, "magnetic_order": "none"}, "run_times": {"this_property": ["Our DFT code, r²SCAN+rVV10 single point with Bader charges (11 atoms, 288 k-points): 21 s on 16 vCPUs (AMD EPYC)."]}}